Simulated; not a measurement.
{"formula": "C5H8O5", "space_group": "C2", "property": "spin–orbit splittings at the band edges", "method": {"name": "r²SCAN with spin–orbit coupling", "program": "dft", "known_error": "In our tests on 11 semiconductors with no atom heavier than tellurium, r²SCAN's split-off energies were typically 5% under the measured ones (in Carrier and Wei, arXiv:cond-mat/0403409), while its gaps are usually too narrow, and its spin splittings have had only one test against measurement (Sakano et al., arXiv:1205.3005)."}, "notes": ["The bands, and so the gap, were made self-consistent with spin–orbit coupling, with no atom moved.", "The remaining notes are on the crystal's structure and ground state.", "In a crystal of molecules, the gap in r²SCAN+rVV10 was typically 35 to 45% narrower than by G₀W₀ in our tests."], "structure": {"cell": {"a": 22.403, "b": 4.074, "c": 6.942, "beta": 100.18}, "sites": [["C", "4c", 0.0749, 0, 0.3446], ["C", "4c", 0.0868, 0.7012, 0.0627], ["C", "4c", 0.1045, 0.115, 0.5481], ["C", "4c", 0.1693, 0.2272, 0.5527], ["C", "4c", 0.202, 0.2993, 0.7556], ["H", "4c", 0.0339, 0.2857, 0.643], ["H", "4c", 0.0495, 0.5356, 0.0746], ["H", "4c", 0.0705, 0.9026, 0.9646], ["H", "4c", 0.1045, 0.8989, 0.6427], ["H", "4c", 0.1237, 0.5713, 0.0138], ["H", "4c", 0.1707, 0.4417, 0.4597], ["H", "4c", 0.1953, 0.0348, 0.4953], ["H", "4c", 0.2336, 0.072, 0.1047], ["O", "4c", 0.0224, 0.0552, 0.2719], ["O", "4c", 0.0714, 0.3752, 0.6107], ["O", "4c", 0.1122, 0.8287, 0.2549], ["O", "4c", 0.1914, 0.1551, 0.9012], ["O", "4c", 0.2442, 0.5242, 0.759]], "relaxed_in": "r²SCAN+rVV10", "starting_structure": "a measured one from the Crystallography Open Database"}, "values": {"r²SCAN_gap_without_the_coupling_eV": 5.01, "r²SCAN_gap_with_the_coupling_eV": 5.01, "valence_top_at": "Γ", "conduction_bottom_at": "Γ", "valence_spin_splitting_meV": 0, "valence_spin_splitting_coefficient_α_eV_Å": "under 0.05", "conduction_spin_splitting_meV": 0, "conduction_spin_splitting_coefficient_α_eV_Å": "under 0.05"}, "ground_state": {"method": "r²SCAN+rVV10", "program": "dft", "energy_above_hull_meV_per_atom": 172, "magnetic_order": "none"}, "notes_on_the_results": {"notes": ["Without the coupling, neither edge is a threefold level that lies clear of the other bands, so no split-off energy is given.", "Spins at the valence edge: the band's two branches lie within 1 meV of each other. Near Γ they have no splitting that is linear in k, or one with a coefficient under 0.05 eV Å.", "Spins at the conduction edge: the band's two branches lie within 1 meV of each other. Near Γ they have no splitting that is linear in k, or one with a coefficient under 0.05 eV Å."]}, "run_times": {"this_property": ["r²SCAN single point (36 atoms, 36 k-points): 14 s on 4 vCPUs (Intel Xeon).", "r²SCAN single point (36 atoms, 144 k-points): 18 s on 16 vCPUs (AMD EPYC).", "r²SCAN single point with band energies, 2 runs (36 atoms, 36 k-points): 12 s (bands at 28 k-points) and 20 s (bands at 85 k-points) on 16 vCPUs (Intel Xeon).", "r²SCAN+SOC single point with band energies (36 atoms, 36 k-points, with a search for the band edges): 5.3 min on 16 vCPUs (Intel Xeon).", "Together these used 1.7 vCPU-hours."]}}